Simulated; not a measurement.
{"formula": "BP", "space_group": "F-43m", "property": "relaxed structure and ground state", "method": {"name": "BLYP", "program": "dft", "in_general": "The crystal is relaxed with density functional theory in a plane-wave PAW code, using BLYP, a GGA functional, with spin. DFT starts from a learned potential's guess (PET-MAD or PET-OMat) where that lies near the starting structure, and from the starting structure too where the guess goes far. A few collinear magnetic orders are tried wherever a moment survives, and the relaxation keeps the starting symmetry unless such an order lowers it. All this is at 0 K, for perfectly ordered crystals, without zero-point energy, spin–orbit coupling, a Hubbard U or long-range dispersion forces."}, "values": {"volume_Å3_per_atom": 12.13, "density_g_per_cm3": 2.86, "formation_energy_eV_per_atom": -0.404, "band_gap_eV": 1.55, "least_direct_gap_eV": 3.49, "magnetic_order": "none"}, "structure": {"cell": {"a": 4.596}, "sites": [["B", "4a", 0, 0, 0], ["P", "4c", 0.25, 0.25, 0.25]], "relaxed_in": "BLYP", "starting_structure": "a measured one from the Crystallography Open Database", "before_relaxation": {"space_group": "F-43m", "cell": {"a": 4.55}, "sites": [["B", "4a", 0, 0, 0], ["P", "4c", 0.25, 0.25, 0.25]]}}, "measured": ["Measured at an unlisted temperature: a = 4.538 Å (Wyckoff, Crystal Structures, volume 1, 1963; COD 9008835). The relaxed volume is 3.9% larger.", "The calculation began from the structure of COD 1541726 (Nature (London) 179, 1075, 1957)."], "notes_on_the_results": {"notes": ["Relaxed BP: space group F-43m, 2 atoms in the primitive cell, 12.13 Å³ per atom, 2.86 g/cm³", "Neighbours: B has 4 P at 1.99 Å. P has 4 B at 1.99 Å.", "Formation energy: −0.404 eV per atom, from α-rhombohedral B (space group R-3m) and black P (space group Cmce; measured enthalpies start from red P or else from white P, which lies higher).", "Magnetism: no moments survive from a start with parallel spins.", "Band gap (BLYP): 1.55 eV, indirect, from Γ to a point near k = (0.82, 0, 0). The least direct gap is 3.49 eV, at Γ. Here k is in the reciprocal axes of the conventional cell."]}, "run_times": {"this_calculation": ["BLYP single point, 2 runs (2 atoms): 1 s (7×7×7 k-mesh, spin-polarised) and 1 s (12×12×12 k-mesh) on 4 vCPUs (Intel Xeon).", "BLYP relaxation (2 atoms, 7×7×7 k-mesh, 5 steps): 2 s on 4 vCPUs (Intel Xeon).", "BLYP single point with band energies, 2 runs (2 atoms, 7×7×7 k-mesh): 1 s (bands at 97 k-points) and 1 s (bands at 8 k-points) on 4 vCPUs (Intel Xeon).", "Together these used 24 vCPU-seconds."]}}